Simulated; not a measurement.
{"material": "amorphous Hf₀.₉Be₀.₁O₁.₉ on monolayer MoSe₂", "family": "amorphous insulators on monolayer channels", "design": {"channel": "MoSe2", "host": "Hf", "guest": "Be", "share": 0.1, "nitrogen": 0}, "what": "one periodic stack of amorphous Hf₀.₉Be₀.₁O₁.₉ and monolayer MoSe₂, with two interfaces", "formula": "Be4Hf37Mo12H8O82Se24", "method": "A stack is periodic, with one perfect trigonal prismatic sheet of 12 formula units between the two faces of a film of the insulator. The film was melted and quenched alone by the learned potential PET-MAD, with every mass set to 25 u, and four hydrogens on each face, which extra anions balance (two H₂O in an oxide). Restraints kept it within 21 Å, the anions apart, and each hydrogen on an anion near its face. That potential, with D3's dispersion, laid the sheet on the film and set the stack's height. Then r²SCAN+rVV10 relaxed its atoms for up to about eight steps at Γ, and r²SCAN at one other k-point lined up the sheet and the film's middle by the potentials at their atoms. The insulator's edges are medians over 6 cells of the glass alone, which PET-MAD quenched and r²SCAN relaxed. They are from PBE0 with 1/ε∞ of exact exchange, in one snapshot of PET-MAD's zero-point and 300 K vibrations. The sheet is cut from the 2H crystal, as r²SCAN+rVV10 relaxes that. Its edges are the free sheet's in HSE06, each moved as spin–orbit coupling moves r²SCAN's. The code is our DFT code, but for the crystal, the spin–orbit shifts and the glass's ε∞, which are VASP's.", "check_against_measurements": {"summary": "This method failed its check, against 20 barriers for holes by photoemission on MoS₂ and WS₂ of one or more layers. A change of insulator was 1.31 eV off (root mean square), where 0.5 was allowed and predicting no change gives 1.28. The values were 1.0 eV off, and the worst, one each of TiO₂ and ZnO, 2.5 eV. Three changes of channel on silica were 0.95 eV off, against 0.57. Six conduction edges by internal photoemission were from 0.4 eV too low to 1.4 eV too high. These figures are from before hydrogen was tethered to the anions in the melt. The channel's gap, which the barrier for electrons subtracts, is unchecked, as are the density, the permittivity and the bonds.", "properties": {}}, "caveats": ["The barriers rest on the dipoles of the film's faces, which the potential and the assumed amount of hydrogen set, and the standard errors leave that out. The potential feels no long-range field, and nothing keeps a film unpolarised. So a stack's barriers are for the film's middle, between faces whose own can differ by 2 eV. An insulator that is grown on a sheet may meet it quite differently, and its screening of the sheet's gap isn't included.", "A stack has a gap if r²SCAN gives it over 0.3 eV at its one k-point. The others are averaged in, and the mean is unsound if they are the majority.", "By our own rule, a cell is partly crystallised if its cations' strongest Bragg peak is over half a perfect crystal's. Glassy ones have 0.15 to 0.4 of it, and some lie between.", "The hybrid's gaps of these glasses can miss those of real films by about 2 eV either way. Silica's is 9.9 eV against a measured 8.9 (Afanas'ev and Stesmans, 2000).", "The quick quench leaves defects in some films, such as molecules of water, or silicon with under four anions."], "this_stack": {"electron_barrier_ev": 1.862, "hole_barrier_ev": 2.431, "r2scan_gap_at_one_k_point_ev": 1.965}, "mean_of_all_stacks": {"electron_barrier_ev": 1.829, "hole_barrier_ev": 2.462, "percent_with_a_gap": 100.0}, "partly_crystallised": false, "strongest_bragg_peak_of_the_cations": 0.26, "closest_pair_across_without_hydrogen": {"atoms": "Se–O", "angstrom": 2.89}, "hydrogens_on_no_anion": 0, "oxygens_with_two_or_more_hydrogens": 0, "quench_ps": 13.8, "structure_from_learned_potential": {"lattice_angstrom": [[11.46, 0.0, 0.0], [-5.73, 9.924, 0.0], [0.0, 0.0, 24.519]], "sites_fractional": [["Mo", 0.1803, 0.6726, 0.0523], ["Se", 0.8465, 0.3391, 0.985], ["Se", 0.8467, 0.3403, 0.1199], ["Mo", 0.3474, 0.0071, 0.0526], ["Se", 0.013, 0.6712, 0.9847], ["Se", 0.0135, 0.6739, 0.1193], ["Mo", 0.1807, 0.174, 0.053], ["Se", 0.8479, 0.8405, 0.9833], ["Se", 0.8495, 0.8404, 0.1171], ["Mo", 0.3458, 0.5054, 0.0517], ["Se", 0.0154, 0.1747, 0.9847], ["Se", 0.0126, 0.1726, 0.1198], ["Mo", 0.5136, 0.8394, 0.0518], ["Se", 0.1793, 0.5059, 0.9847], ["Se", 0.1805, 0.5065, 0.12], ["Mo", 0.5136, 0.3401, 0.0525], ["Se", 0.1822, 0.01, 0.9852], ["Se", 0.1797, 0.0057, 0.12], ["Mo", 0.6802, 0.6729, 0.0511], ["Se", 0.3469, 0.3391, 0.9848], ["Se", 0.3472, 0.3408, 0.1201], ["Mo", 0.8481, 0.0074, 0.0512], ["Se", 0.5127, 0.6726, 0.9839], ["Se", 0.5125, 0.6717, 0.1181], ["Mo", 0.6801, 0.1734, 0.0525], ["Se", 0.3474, 0.8401, 0.9852], ["Se", 0.3472, 0.8395, 0.1199], ["Mo", 0.846, 0.5057, 0.0522], ["Se", 0.5136, 0.1738, 0.9852], ["Se", 0.5135, 0.1735, 0.1202], ["Mo", 0.0155, 0.8405, 0.051], ["Se", 0.6798, 0.5053, 0.9843], ["Se", 0.6804, 0.5085, 0.1195], ["Mo", 0.0134, 0.3399, 0.0526], ["Se", 0.6806, 0.0077, 0.9842], ["Se", 0.6809, 0.005, 0.119], ["O", 0.9085, 0.0148, 0.7599], ["O", 0.0811, 0.8078, 0.5663], ["Hf", 0.4207, 0.3564, 0.544], ["Hf", 0.6647, 0.3372, 0.4442], ["O", 0.8099, 0.9647, 0.3113], ["O", 0.4264, 0.782, 0.2634], ["O", 0.4267, 0.1117, 0.7036], ["O", 0.1865, 0.8589, 0.8838], ["O", 0.1877, 0.1526, 0.7244], ["Hf", 0.1541, 0.7228, 0.6205], ["O", 0.1523, 0.914, 0.7722], ["O", 0.6993, 0.167, 0.4533], ["O", 0.3204, 0.4206, 0.5989], ["Hf", 0.0354, 0.0962, 0.4875], ["O", 0.1646, 0.5463, 0.6289], ["O", 0.8871, 0.0564, 0.4232], ["Hf", 0.168, 0.2076, 0.6114], ["O", 0.3628, 0.5894, 0.4142], ["O", 0.5542, 0.8647, 0.4344], ["O", 0.1216, 0.0127, 0.6313], ["O", 0.5856, 0.5363, 0.6883], ["Hf", 0.3658, 0.6818, 0.3386], ["O", 0.0785, 0.4203, 0.7407], ["O", 0.4435, 0.3465, 0.7483], ["Hf", 0.32, 0.9682, 0.8287], ["O", 0.6674, 0.3153, 0.6645], ["O", 0.3203, 0.8919, 0.5904], ["O", 0.8807, 0.2743, 0.5986], ["Hf", 0.959, 0.8842, 0.5829], ["O", 0.2391, 0.8658, 0.279], ["O", 0.2082, 0.244, 0.5298], ["O", 0.2229, 0.338, 0.7854], ["O", 0.5735, 0.7584, 0.3371], ["Hf", 0.2546, 0.8992, 0.5106], ["O", 0.5912, 0.4393, 0.5894], ["Hf", 0.7842, 0.1991, 0.5277], ["Hf", 0.8314, 0.0898, 0.6351], ["O", 0.0432, 0.2351, 0.6633], ["O", 0.5114, 0.0465, 0.8561], ["Hf", 0.7234, 0.8919, 0.3891], ["O", 0.6777, 0.7432, 0.4498], ["O", 0.5171, 0.1933, 0.3962], ["O", 0.8835, 0.8541, 0.3818], ["O", 0.1907, 0.0336, 0.4883], ["O", 0.6157, 0.7552, 0.7406], ["O", 0.4668, 0.266, 0.4852], ["Be", 0.5112, 0.4614, 0.4327], ["Hf", 0.7107, 0.7299, 0.667], ["O", 0.6999, 0.2566, 0.7823], ["Hf", 0.8423, 0.7169, 0.4423], ["O", 0.8591, 0.4074, 0.4149], ["O", 0.9625, 0.5728, 0.8162], ["O", 0.5646, 0.7459, 0.6281], ["Hf", 0.5108, 0.3374, 0.6684], ["O", 0.7092, 0.0158, 0.5597], ["O", 0.8429, 0.7392, 0.73], ["O", 0.1915, 0.6713, 0.3709], ["O", 0.3672, 0.6143, 0.7888], ["Hf", 0.315, 0.1526, 0.4233], ["O", 0.8078, 0.6958, 0.603], ["Hf", 0.2015, 0.8575, 0.3556], ["O", 0.9492, 0.234, 0.4897], ["O", 0.6244, 0.0263, 0.6494], ["Hf", 0.5038, 0.8992, 0.5853], ["Hf", 0.6877, 0.0799, 0.8263], ["Hf", 0.4413, 0.7867, 0.7414], ["O", 0.9814, 0.0831, 0.5711], ["O", 0.6371, 0.6195, 0.8197], ["O", 0.1803, 0.0244, 0.3618], ["O", 0.1778, 0.7065, 0.4898], ["O", 0.595, 0.9864, 0.7579], ["Hf", 0.9797, 0.4117, 0.6603], ["O", 0.6911, 0.7735, 0.2164], ["Hf", 0.9907, 0.7153, 0.7598], ["Hf", 0.055, 0.5864, 0.4324], ["O", 0.6274, 0.0394, 0.2552], ["O", 0.8748, 0.6038, 0.498], ["O", 0.1481, 0.1861, 0.4184], ["O", 0.3424, 0.5205, 0.7025], ["O", 0.7168, 0.9285, 0.845], ["O", 0.954, 0.5459, 0.6093], ["O", 0.0905, 0.4254, 0.4223], ["Hf", 0.034, 0.2105, 0.7508], ["O", 0.3588, 0.2256, 0.6162], ["O", 0.6662, 0.5093, 0.4242], ["O", 0.9201, 0.7914, 0.8293], ["O", 0.3874, 0.3584, 0.3989], ["O", 0.4665, 0.9751, 0.5098], ["Hf", 0.2237, 0.3869, 0.3829], ["Hf", 0.9026, 0.3979, 0.7817], ["O", 0.7268, 0.3425, 0.5258], ["Hf", 0.7945, 0.5208, 0.5688], ["Hf", 0.516, 0.0154, 0.4187], ["O", 0.1105, 0.79, 0.6854], ["O", 0.3274, 0.835, 0.7813], ["O", 0.905, 0.2297, 0.8132], ["Hf", 0.6365, 0.8685, 0.2668], ["O", 0.0767, 0.0766, 0.2706], ["O", 0.315, 0.9586, 0.4283], ["O", 0.3648, 0.7719, 0.6647], ["Be", 0.3799, 0.8847, 0.2814], ["Hf", 0.4854, 0.6872, 0.475], ["O", 0.9251, 0.8842, 0.5009], ["O", 0.8394, 0.2169, 0.7024], ["O", 0.8436, 0.9222, 0.6451], ["Hf", 0.4896, 0.5385, 0.7602], ["Hf", 0.9024, 0.2471, 0.4081], ["O", 0.0106, 0.725, 0.4016], ["Hf", 0.013, 0.0525, 0.3456], ["Hf", 0.3646, 0.5955, 0.6284], ["Be", 0.2383, 0.4773, 0.7579], ["O", 0.3253, 0.1559, 0.8192], ["Hf", 0.7865, 0.8418, 0.7951], ["Hf", 0.2222, 0.0074, 0.6999], ["O", 0.0247, 0.2423, 0.3483], ["O", 0.9231, 0.5116, 0.7143], ["O", 0.479, 0.5097, 0.4901], ["Be", 0.2938, 0.248, 0.7709], ["Hf", 0.6264, 0.1531, 0.7088], ["O", 0.4164, 0.7122, 0.5476], ["O", 0.414, 0.9046, 0.3477], ["O", 0.699, 0.0795, 0.3657], ["O", 0.2758, 0.4939, 0.316], ["H", 0.6845, 0.1179, 0.2338], ["H", 0.7725, 0.7708, 0.2214], ["H", 0.6857, 0.0824, 0.3264], ["H", 0.0436, 0.1051, 0.2404], ["H", 0.1512, 0.7643, 0.8899], ["H", 0.6716, 0.5797, 0.8448], ["H", 0.9893, 0.8326, 0.8568], ["H", 0.4125, 0.2239, 0.8324]]}, "structure_after_r2scan": {"lattice_angstrom": [[11.46, 0.0, 0.0], [-5.73, 9.924, 0.0], [0.0, 0.0, 24.519]], "sites_fractional": [["Mo", 0.1822, 0.6984, 0.0274], ["Se", 0.8492, 0.3668, 0.9585], ["Se", 0.8492, 0.3644, 0.0943], ["Mo", 0.3496, 0.0326, 0.0268], ["Se", 0.0132, 0.6963, 0.9608], ["Se", 0.0158, 0.6991, 0.0953], ["Mo", 0.1829, 0.1998, 0.0266], ["Se", 0.851, 0.8658, 0.9589], ["Se", 0.8494, 0.8672, 0.0936], ["Mo", 0.3496, 0.5336, 0.0258], ["Se", 0.0173, 0.1999, 0.9578], ["Se", 0.0155, 0.199, 0.0938], ["Mo", 0.518, 0.8666, 0.0258], ["Se", 0.1821, 0.5333, 0.9583], ["Se", 0.1829, 0.5314, 0.0943], ["Mo", 0.5156, 0.3665, 0.0271], ["Se", 0.183, 0.0333, 0.9593], ["Se", 0.1834, 0.0334, 0.0947], ["Mo", 0.6823, 0.6995, 0.0262], ["Se", 0.3497, 0.3663, 0.9586], ["Se", 0.3488, 0.3673, 0.0943], ["Mo", 0.8499, 0.0337, 0.0253], ["Se", 0.5167, 0.6998, 0.9575], ["Se", 0.5157, 0.6995, 0.0938], ["Mo", 0.6824, 0.1997, 0.0259], ["Se", 0.3495, 0.8642, 0.9604], ["Se", 0.3513, 0.866, 0.0943], ["Mo", 0.848, 0.5315, 0.0277], ["Se", 0.5148, 0.2008, 0.9592], ["Se", 0.5166, 0.1995, 0.0944], ["Mo", 0.0168, 0.8661, 0.0271], ["Se", 0.6825, 0.5319, 0.9593], ["Se", 0.6817, 0.5334, 0.0949], ["Mo", 0.0162, 0.3658, 0.026], ["Se", 0.6839, 0.036, 0.9567], ["Se", 0.6838, 0.0333, 0.0934], ["O", 0.9144, 0.0079, 0.7585], ["O", 0.0776, 0.8013, 0.5713], ["Hf", 0.4166, 0.336, 0.5533], ["Hf", 0.6663, 0.3323, 0.4513], ["O", 0.8121, 0.9598, 0.3208], ["O", 0.4273, 0.7808, 0.2755], ["O", 0.4231, 0.0709, 0.7233], ["O", 0.1819, 0.8494, 0.8696], ["O", 0.2426, 0.164, 0.7076], ["Hf", 0.1533, 0.7004, 0.6161], ["O", 0.1541, 0.9107, 0.7606], ["O", 0.6992, 0.1609, 0.4612], ["O", 0.3426, 0.3956, 0.626], ["Hf", 0.0385, 0.1008, 0.4992], ["O", 0.1653, 0.525, 0.632], ["O", 0.8884, 0.0539, 0.4315], ["Hf", 0.1699, 0.1905, 0.6272], ["O", 0.3669, 0.5837, 0.426], ["O", 0.5451, 0.8539, 0.4426], ["O", 0.1107, 0.9921, 0.6352], ["O", 0.5749, 0.5246, 0.6932], ["Hf", 0.3716, 0.6843, 0.3517], ["O", 0.0795, 0.4216, 0.7491], ["O", 0.4526, 0.3436, 0.7591], ["Hf", 0.3231, 0.9626, 0.8165], ["O", 0.6429, 0.2962, 0.6761], ["O", 0.3174, 0.9018, 0.6061], ["O", 0.8703, 0.2591, 0.6082], ["Hf", 0.9518, 0.8729, 0.5882], ["O", 0.2267, 0.8468, 0.2914], ["O", 0.2083, 0.2527, 0.5448], ["O", 0.2134, 0.3154, 0.781], ["O", 0.5763, 0.7538, 0.346], ["Hf", 0.2598, 0.9087, 0.5234], ["O", 0.5897, 0.4264, 0.5967], ["Hf", 0.7708, 0.1812, 0.5381], ["Hf", 0.8323, 0.0777, 0.6448], ["O", 0.0416, 0.2261, 0.6725], ["O", 0.4963, 0.0265, 0.8572], ["Hf", 0.7217, 0.8864, 0.3983], ["O", 0.6781, 0.7412, 0.4619], ["O", 0.5169, 0.1876, 0.4039], ["O", 0.8781, 0.8435, 0.3909], ["O", 0.1993, 0.0452, 0.5005], ["O", 0.6208, 0.7464, 0.7461], ["O", 0.4701, 0.2623, 0.4917], ["Be", 0.5085, 0.4543, 0.4459], ["Hf", 0.7074, 0.7134, 0.6717], ["O", 0.6991, 0.2416, 0.7928], ["Hf", 0.8426, 0.7144, 0.4519], ["O", 0.8605, 0.4048, 0.4228], ["O", 0.9707, 0.5758, 0.8191], ["O", 0.564, 0.7335, 0.6319], ["Hf", 0.4888, 0.3237, 0.675], ["O", 0.7038, 0.9993, 0.5698], ["O", 0.8439, 0.7247, 0.7312], ["O", 0.1991, 0.6729, 0.3896], ["O", 0.374, 0.5959, 0.8025], ["Hf", 0.314, 0.1499, 0.4309], ["O", 0.8027, 0.682, 0.606], ["Hf", 0.1971, 0.8499, 0.3683], ["O", 0.9414, 0.2252, 0.5017], ["O", 0.6265, 0.0177, 0.6599], ["Hf", 0.4997, 0.8884, 0.5987], ["Hf", 0.6791, 0.0649, 0.8364], ["Hf", 0.4349, 0.7614, 0.7466], ["O", 0.9804, 0.0766, 0.5813], ["O", 0.6545, 0.6202, 0.8258], ["O", 0.1751, 0.0179, 0.3731], ["O", 0.1815, 0.7067, 0.5082], ["O", 0.5901, 0.9674, 0.7672], ["Hf", 0.9803, 0.4004, 0.6674], ["O", 0.6756, 0.7884, 0.2124], ["Hf", 0.997, 0.7091, 0.7584], ["Hf", 0.0563, 0.5862, 0.4489], ["O", 0.6361, 0.0386, 0.261], ["O", 0.8813, 0.5935, 0.5049], ["O", 0.1493, 0.187, 0.4297], ["O", 0.353, 0.546, 0.7131], ["O", 0.729, 0.924, 0.8484], ["O", 0.9524, 0.5293, 0.6135], ["O", 0.0916, 0.4238, 0.4376], ["Hf", 0.0151, 0.2053, 0.7613], ["O", 0.3639, 0.1876, 0.6151], ["O", 0.6637, 0.5053, 0.4362], ["O", 0.9369, 0.7963, 0.8278], ["O", 0.3875, 0.3561, 0.4094], ["O", 0.4684, 0.9743, 0.5229], ["Hf", 0.2246, 0.3883, 0.3944], ["Hf", 0.9007, 0.3951, 0.7896], ["O", 0.7237, 0.3322, 0.5329], ["Hf", 0.7914, 0.5084, 0.5755], ["Hf", 0.5139, 0.0098, 0.4282], ["O", 0.1085, 0.7579, 0.683], ["O", 0.3067, 0.7997, 0.7798], ["O", 0.9059, 0.2251, 0.8222], ["Hf", 0.6376, 0.8672, 0.274], ["O", 0.0908, 0.1023, 0.2841], ["O", 0.3138, 0.9559, 0.4405], ["O", 0.3703, 0.762, 0.6661], ["Be", 0.3709, 0.874, 0.2922], ["Hf", 0.4863, 0.6814, 0.4868], ["O", 0.9295, 0.8848, 0.5064], ["O", 0.8426, 0.2114, 0.7128], ["O", 0.8368, 0.9064, 0.6506], ["Hf", 0.5003, 0.5346, 0.7703], ["Hf", 0.9058, 0.2481, 0.4199], ["O", 0.0132, 0.7221, 0.414], ["Hf", 0.0106, 0.0518, 0.356], ["Hf", 0.3661, 0.5793, 0.6334], ["Be", 0.2401, 0.4681, 0.7647], ["O", 0.3007, 0.1376, 0.8182], ["Hf", 0.7947, 0.8378, 0.7979], ["Hf", 0.239, 0.9813, 0.6888], ["O", 0.0259, 0.2449, 0.3603], ["O", 0.9099, 0.4919, 0.7195], ["O", 0.475, 0.5018, 0.5035], ["Be", 0.2941, 0.2347, 0.768], ["Hf", 0.625, 0.1422, 0.7197], ["O", 0.4044, 0.7015, 0.5575], ["O", 0.4103, 0.9038, 0.3575], ["O", 0.6909, 0.0656, 0.3744], ["O", 0.2754, 0.4974, 0.3284], ["H", 0.6821, 0.1132, 0.2368], ["H", 0.7455, 0.7745, 0.1983], ["H", 0.6776, 0.0744, 0.3355], ["H", 0.0754, 0.1504, 0.2557], ["H", 0.1278, 0.7542, 0.8608], ["H", 0.6931, 0.5825, 0.8501], ["H", 0.0051, 0.8419, 0.8556], ["H", 0.3681, 0.2033, 0.8426]]}, "definitions": "The barrier for holes is the channel's valence edge less the insulator's, and that for electrons is the insulator's conduction edge less the channel's. By our own rule, the glass's valence edge passes over one filled level for every 20 anions, which in oxides usually puts it 0.2 to 0.7 eV under the highest, and with nitrogen can put it further. Its conduction edge passes over up to as many empty levels that are spread over fewer than ten atoms.", "run_times": ["r²SCAN and HSE06 on the channel in our DFT code, 2 runs (3 to 12 atoms): 10 to 58 s each on 16 vCPUs (AMD EPYC).", "melt, quench and vibrations of the glass with PET-MAD, 6 runs (104 atoms): 2,281 to 2,843 s each on 4 vCPUs (AMD EPYC).", "r²SCAN relaxation of the glass in our DFT code, 6 runs (104 atoms): 133 to 531 s each on 16 vCPUs (AMD EPYC).", "levels of the glass in our DFT code, once with HSE06 and twice with dielectric-dependent PBE0, 6 runs (104 atoms): 481 to 760 s each on 16 vCPUs (AMD EPYC).", "melt and quench of the film with PET-MAD, 16 runs (131 atoms): 1,726 to 3,492 s each on 4 vCPUs (AMD EPYC).", "relaxation of the sheet on the film with PET-MAD and D3, 16 runs (167 atoms): 483 to 1,497 s each on 4 vCPUs (AMD EPYC).", "r²SCAN+rVV10 relaxation of the stack in our DFT code, 16 runs (167 atoms): 100 to 223 s each on 16 vCPUs (AMD EPYC, Intel Xeon)."]}